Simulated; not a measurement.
{"formula": "SrVO3", "space_group": "Pm-3m", "property": "magnetic ground state among collinear orders", "method": {"name": "r²SCAN", "program": "dft", "known_error": "On oxides and halides that come out as metals without a U in our tests, it told rightly whether a magnet has a net moment or is an antiferromagnet in 25 of 44, and gave moments to 32 of 38 that have no magnetic order."}, "notes": ["The moments are spins alone, and a site's is that within a sphere whose radius is about 0.4 of its atom's shortest bond.", "The polarisation is averaged over about 0.1 eV.", "Without a U, r²SCAN can turn an insulating oxide or halide with moments into a metal.", "r²SCAN can give a metal moments that are too large, or that the real one lacks, and can choose the wrong order."], "caution": "Some of these results are doubtful; see the notes after them.", "structure": {"cell": {"a": 3.841}, "sites": [["Sr", "1a", 0, 0, 0], ["V", "1b", 0.5, 0.5, 0.5], ["O", "3c", 0, 0.5, 0.5]], "relaxed_in": "r²SCAN", "starting_structure": "a measured one from the Crystallography Open Database"}, "values": {"magnetic_order": "ferromagnetic", "kind_of_order_is_decided_in_this_method": true, "net_moment_μB_per_formula_unit": 1.0, "magnetisation_T": 0.21, "site_moments_μB": {"V": 0.82}, "spin_polarisation_at_fermi_level_percent": 99, "whole_band_gap_of_the_insulating_spin_eV": 2.21, "list_of_orders": [{"order": "parallel spins", "energy_meV_per_magnetic_atom": 0}, {"order": "spins opposed in 1/3 of the V–V pairs at 3.84 Å and 2/3 at 5.43 Å", "energy_meV_per_magnetic_atom": 12.2}, {"order": "spins opposed in 1/3 of the V–V pairs at 3.84 Å and half at 5.43 Å", "energy_meV_per_magnetic_atom": 13.5}, {"order": "spins opposed in 2/3 of the V–V pairs at 3.84 Å and 2/3 at 5.43 Å (0.5 μB on V)", "energy_meV_per_magnetic_atom": 28}, {"order": "spins opposed in all of the V–V pairs at 3.84 Å and none at 5.43 Å (0.2 μB on V)", "energy_meV_per_magnetic_atom": 59}]}, "measured": ["Measurements find no magnetic order (quoted by Varignon et al., Nature Communications, 2019)."], "ground_state": {"method": "r²SCAN", "program": "dft", "energy_above_hull_meV_per_atom": 0}, "notes_on_the_results": {"notes": ["By their coarse meshes of k-points, the list's energies can be several meV off.", "The pairs that O bridges at over 140° are V–O–V at 3.84 Å (180°).", "This is the lowest state found from six collinear starts. The list's distances and energies, per V, are from rougher runs with fewer k-points, on the structure relaxed from parallel spins. With the two compared states relaxed and with the full k-points, the best other state lies 4.2 meV per V higher. The list leaves out the state without moments, which lies at +61.", "The V ions lie on a symmetry axis and, by a rough count from the net moment, may have their d level partly filled, and no run started from a Jahn–Teller distortion that alternates from ion to ion. So r²SCAN could have missed a gap that needs such a distortion, or an order of the orbitals or charges.", "It is a half-metal, with its gap in the minority spin."]}}